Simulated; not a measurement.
{"material": "amorphous Hf₅₃Al₄₇ oxynitride with 20% N", "nominal_atomic_percent": {"Al": 18.05, "Hf": 20.35, "N": 12.32, "O": 49.28}, "how_its_cells_were_made": "The learned potential PET-MAD-S 1.6 cooled 6 melts of about 99 atoms (starting temperature 4100 to 4500 K) at 90 to 99 K/ps, with its pressure corrected to DFT's, to 45% of their starting temperature, and then to 300 K in a few ps. VASP, in r²SCAN+rVV10 without spin, then relaxed each glass's atoms and volume at 0 K. Springs kept the hot anions from pairing. So fast a quench leaves more disorder than a real glass has, and the composition may really crystallise or unmix.", "cell": "Number 1 of 6. One cell's values scatter about the glass's.", "atoms_in_the_cell": {"Al": 18, "Hf": 20, "N": 12, "O": 49}, "structure": {"method": "A learned potential's quench, last relaxed in r²SCAN+rVV10 by our DFT code.", "cubic_cell_side_angstrom": 10.604, "positions_angstrom": {"Al": [[0.29, 8.03, 8.22], [1.99, 8.14, 2.3], [4.33, 0.13, 2.93], [2.69, 5.6, 2.92], [6.77, 4.15, 4.81], [6.4, 4.68, 9.46], [7.77, 2.1, 10.34], [10.57, 4.01, 3.09], [1.9, 2.1, 6.23], [0.03, 9.17, 0.75], [3.4, 6.63, 5.3], [4.31, 4.22, 7.18], [9.1, 9.91, 3.3], [2.68, 9.86, 10.05], [1.09, 0.05, 7.7], [6.8, 2.29, 2.94], [9.42, 2.76, 8.09], [3.76, 9.65, 6.19]], "Hf": [[1.51, 4.67, 8.65], [5.66, 9.79, 8.95], [3.9, 4.51, 0.18], [6.72, 2.03, 6.79], [6.02, 6.96, 6.68], [4.03, 3.2, 3.96], [3.26, 7.43, 8.26], [0.76, 8.22, 5.07], [5.04, 7.59, 0.93], [10.33, 5.89, 1.04], [8.09, 7.44, 9.3], [6.03, 8.54, 3.85], [3.67, 1.93, 8.72], [7.11, 10.12, 1.26], [0.72, 2.09, 0.18], [1.37, 0.92, 3.02], [9.51, 1.99, 5.33], [7.15, 5.25, 1.7], [9.34, 5.4, 6.36], [8.64, 9.29, 6.47]], "N": [[5.37, 3.42, 5.85], [5.58, 5.66, 0.32], [0.17, 1.66, 6.99], [6.25, 4.08, 3.06], [2.36, 2.07, 4.47], [4.91, 3.62, 8.99], [5.23, 9.42, 2.0], [0.11, 9.3, 6.86], [6.92, 6.05, 8.34], [4.85, 8.69, 7.37], [4.12, 6.01, 6.98], [2.65, 3.32, 7.38]], "O": [[0.5, 4.53, 10.41], [2.96, 5.81, 9.66], [1.92, 9.03, 8.63], [6.93, 0.5, 10.09], [10.2, 3.79, 4.76], [5.01, 7.09, 4.77], [1.62, 0.75, 9.35], [7.5, 5.6, 5.49], [10.11, 8.35, 9.8], [8.13, 0.59, 6.29], [1.92, 9.06, 0.76], [10.25, 4.38, 7.93], [2.7, 0.44, 6.85], [1.41, 9.48, 3.47], [7.56, 2.43, 4.55], [5.34, 0.91, 7.68], [4.13, 8.42, 9.9], [3.0, 0.73, 2.0], [9.6, 2.17, 9.84], [0.56, 2.65, 2.14], [7.37, 10.11, 3.4], [3.48, 4.12, 2.14], [7.53, 9.1, 8.16], [2.53, 3.02, 10.13], [9.48, 8.79, 4.56], [9.3, 7.18, 7.57], [0.06, 6.41, 5.36], [3.25, 5.0, 4.52], [3.28, 6.86, 1.72], [4.1, 0.29, 9.85], [8.49, 3.35, 6.58], [7.61, 2.47, 8.54], [8.52, 6.37, 0.34], [4.44, 9.89, 4.55], [1.3, 6.57, 7.99], [7.62, 1.57, 1.57], [5.21, 1.61, 3.22], [9.01, 9.43, 1.58], [2.65, 8.17, 6.12], [7.36, 3.81, 0.11], [1.03, 5.23, 2.52], [0.31, 7.65, 1.79], [9.97, 0.75, 3.82], [6.69, 8.53, 10.48], [0.34, 0.36, 1.08], [6.54, 7.12, 2.43], [9.16, 4.75, 2.27], [7.11, 8.33, 5.56], [2.26, 7.17, 3.88]]}}, "density": {"method": "The volume that VASP's r²SCAN+rVV10 gave after the learned potential's quench.", "known_error": "It was 4% from the measured density (root mean square) in 45 oxide glasses and dense films.", "g_per_cm3": 6.97}, "thermal_conductivity": {"method": "Calculated by the harmonic theory of Allen and Feldman, in r²SCAN+rVV10 without spin, by our plane-wave PAW DFT code. That relaxed the cell's atoms again at its volume, to 0.003 eV/Å, and found its force constants by perturbation theory, at 500 eV and Γ. They were interpolated to 4×4×4 wavevectors, with the long-ranged forces of the Born charges. A mode's diffusivity sums its couplings to the others by the heat flux, and we gave that sum's delta function a Gaussian's standard deviation of 1.4 meV, which is four spacings of the lower half of the modes. The modes have Bose–Einstein statistics, and the structure is frozen at every temperature. Anharmonicity, the long free paths of sound waves, any electrons' heat and a film's interfaces are left out.", "known_error": "It usually reads low, and it failed its check on films. For about 55 bulk oxide glasses at room temperature, it gave a median 0.8 of the measured value, and 0.65 to 1.1 for eight in ten. About a quarter of those were measured as diffusivities, which we multiplied by our own heat capacities. For 19 oxide and nitride films the median was 0.8 too, but that range was 0.5 to 1.6, and it predicted the changes between one laboratory's films no better than assuming none. In–Zn and In–Ga–Zn oxides read 0.45 to 0.75, and no oxide of Hf or Zr could be checked. Other temperatures are nearly unchecked, and the cold values can be much lower still, as Si₃N₄'s was at 100 K.", "at_300_k_w_per_m_k": 0.795, "along_x_y_and_z_at_300_k_w_per_m_k": [0.766, 0.78, 0.839], "by_temperature_w_per_m_k": {"100 K": 0.34, "150 K": 0.493, "200 K": 0.621, "250 K": 0.72, "300 K": 0.795, "400 K": 0.894, "500 K": 0.951, "600 K": 0.986}}, "dielectric_response": {"method": "Perturbation theory in r²SCAN+rVV10 by our DFT code, on a shifted 2×2×2 mesh, with the ions' part from the harmonic modes at Γ. One soft mode can dominate that part in a cell.", "known_error": "These weren't themselves checked against measurements. In 356 oxide cells both constants were a median 2% above those of a method in VASP, whose static constant erred by about 25% against measured oxides. That one was 1.6 to 1.8 times too high for five of nine films with much La or Zr, and only 0.4 to 0.6 of the four highest measured constants, those of Nb₂O₅, SrTa₂O₆, LaLuO₃ and a bismuth borate.", "electronic_dielectric_constant": 4.08, "static_dielectric_constant": 13.8, "mean_born_charges_e": {"Al": 2.91, "Hf": 4.71, "N": -2.77, "O": -2.31}}, "run_times": ["r²SCAN+rVV10 relaxation, perturbation theory with a field and Allen–Feldman sums in our DFT code (99 atoms): 603 s on 16 vCPUs (AMD EPYC)."]}